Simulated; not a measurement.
{"series": "Responses to fields and strains: Fluorite oxides with 4 Se on anion sites, in a cell of 32 formula units, stress-free", "what_changes": "the host", "about": "These values are gathered from the members' own records, and the series may have further members that aren't given here. A pair of members is compared in the methods that have both. The methods disagree on it if two put it in opposite orders, each by more than any stated margin, and it's otherwise too close to tell if one is within that margin. Signs are counted likewise. A percentage is null where the mean size is within the margin. Agreement between methods doesn't show that they're right.", "quantities": [{"quantity": "the polar phase's mean static permittivity", "methods_and_checks": ["DFT, for one domain at 0 K, from structures that the learned potential PET-MAD proposed. Each functional has its own relaxations. Against measurements, the static permittivity of stress-free cells in r²SCAN+rVV10 had errors of −31 to +145% (8 values) in HfO2 and its alloys and −11 to +27% (6 values) in ZrO2 and its alloys."], "members": [{"member": "Hf0.5Zr0.5O2", "r²SCAN+rVV10": 27.7, "r²SCAN": 28.2, "PBEsol": 28.7, "LDA": 26.6, "HSE06": 26.7}, {"member": "HfO2", "r²SCAN+rVV10": 24.4, "r²SCAN": 25.1, "PBEsol": 25.7, "HSE06": 24.0}, {"member": "ZrO2", "r²SCAN+rVV10": 28.7, "r²SCAN": 30.0, "PBEsol": 29.9, "LDA": 27.4, "HSE06": 29.0}], "agreement": {"margin": 0.3, "all methods": {"on_each_member's_sign": {"agree": 3, "disagree": 0}, "on_each_pair's_order": {"agree": 3, "disagree": 0}}, "r²SCAN against r²SCAN+rVV10": {"on_each_member's_sign": {"agree": 3, "disagree": 0}, "on_each_pair's_order": {"agree": 3, "disagree": 0}, "mean_difference": 0.833, "mean_absolute_difference_as_percent_of_the_mean_size": 3.1, "mean_absolute_difference_in_changes_between_members_as_percent_of_their_mean_size": 18.6}, "PBEsol against r²SCAN+rVV10": {"on_each_member's_sign": {"agree": 3, "disagree": 0}, "on_each_pair's_order": {"agree": 3, "disagree": 0}, "mean_difference": 1.17, "mean_absolute_difference_as_percent_of_the_mean_size": 4.3, "mean_absolute_difference_in_changes_between_members_as_percent_of_their_mean_size": 7.0}, "HSE06 against r²SCAN+rVV10": {"on_each_member's_sign": {"agree": 3, "disagree": 0}, "on_each_pair's_order": {"agree": 3, "disagree": 0}, "mean_difference": -0.367, "mean_absolute_difference_as_percent_of_the_mean_size": 2.1, "mean_absolute_difference_in_changes_between_members_as_percent_of_their_mean_size": 30.2}, "LDA against r²SCAN+rVV10": {"on_each_member's_sign": {"agree": 2, "disagree": 0}, "on_each_pair's_order": {"agree": 1, "disagree": 0}, "mean_difference": -1.2, "mean_absolute_difference_as_percent_of_the_mean_size": 4.3, "mean_absolute_difference_in_changes_between_members_as_percent_of_their_mean_size": 20.0}}}, {"quantity": "the polar phase's e33, in C/m²", "methods_and_checks": ["DFT, for one domain at 0 K, from structures that the learned potential PET-MAD proposed. Each functional has its own relaxations. Signs are for an axis along the polarisation, as counted from the fluorite structure. This quantity wasn't checked against measurements in HfO2 or ZrO2."], "members": [{"member": "Hf0.5Zr0.5O2", "r²SCAN+rVV10": -1.2, "r²SCAN": -1.0, "PBEsol": -0.9, "LDA": -1.29, "HSE06": -1.06}, {"member": "HfO2", "r²SCAN+rVV10": -1.55, "r²SCAN": -1.42, "PBEsol": -1.51, "HSE06": -1.45}, {"member": "ZrO2", "r²SCAN+rVV10": -2.01, "r²SCAN": -1.96, "PBEsol": -2.01, "LDA": -2.15, "HSE06": -2.08}], "agreement": {"margin": 0.015, "all methods": {"on_each_member's_sign": {"agree": 3, "disagree": 0}, "on_each_pair's_order": {"agree": 3, "disagree": 0}}, "r²SCAN against r²SCAN+rVV10": {"on_each_member's_sign": {"agree": 3, "disagree": 0}, "on_each_pair's_order": {"agree": 3, "disagree": 0}, "mean_difference": 0.127, "mean_absolute_difference_as_percent_of_the_mean_size": 8.0, "mean_absolute_difference_in_changes_between_members_as_percent_of_their_mean_size": 18.5}, "PBEsol against r²SCAN+rVV10": {"on_each_member's_sign": {"agree": 3, "disagree": 0}, "on_each_pair's_order": {"agree": 3, "disagree": 0}, "mean_difference": 0.113, "mean_absolute_difference_as_percent_of_the_mean_size": 7.1, "mean_absolute_difference_in_changes_between_members_as_percent_of_their_mean_size": 37.0}, "HSE06 against r²SCAN+rVV10": {"on_each_member's_sign": {"agree": 3, "disagree": 0}, "on_each_pair's_order": {"agree": 3, "disagree": 0}, "mean_difference": 0.0567, "mean_absolute_difference_as_percent_of_the_mean_size": 6.5, "mean_absolute_difference_in_changes_between_members_as_percent_of_their_mean_size": 25.9}, "LDA against r²SCAN+rVV10": {"on_each_member's_sign": {"agree": 2, "disagree": 0}, "on_each_pair's_order": {"agree": 1, "disagree": 0}, "mean_difference": -0.115, "mean_absolute_difference_as_percent_of_the_mean_size": 7.2, "mean_absolute_difference_in_changes_between_members_as_percent_of_their_mean_size": 6.2}}}, {"quantity": "the polar phase's d33 with its plane clamped, in pm/V", "methods_and_checks": ["DFT, for one domain at 0 K, from structures that the learned potential PET-MAD proposed. Each functional has its own relaxations. Signs are for an axis along the polarisation, as counted from the fluorite structure. This quantity wasn't checked against measurements in HfO2 or ZrO2."], "members": [{"member": "Hf0.5Zr0.5O2", "r²SCAN+rVV10": -3.36, "r²SCAN": -2.65, "PBEsol": -2.55, "LDA": -3.86, "HSE06": -2.94}, {"member": "HfO2", "r²SCAN+rVV10": -4.84, "r²SCAN": -4.45, "PBEsol": -4.95, "HSE06": -4.51}, {"member": "ZrO2", "r²SCAN+rVV10": -7.42, "r²SCAN": -7.49, "PBEsol": -7.87, "LDA": -7.91, "HSE06": -7.93}], "agreement": {"margin": 0.05, "all methods": {"on_each_member's_sign": {"agree": 3, "disagree": 0}, "on_each_pair's_order": {"agree": 3, "disagree": 0}}, "r²SCAN against r²SCAN+rVV10": {"on_each_member's_sign": {"agree": 3, "disagree": 0}, "on_each_pair's_order": {"agree": 3, "disagree": 0}, "mean_difference": 0.343, "mean_absolute_difference_as_percent_of_the_mean_size": 7.5, "mean_absolute_difference_in_changes_between_members_as_percent_of_their_mean_size": 19.2}, "PBEsol against r²SCAN+rVV10": {"on_each_member's_sign": {"agree": 3, "disagree": 0}, "on_each_pair's_order": {"agree": 3, "disagree": 0}, "mean_difference": 0.0833, "mean_absolute_difference_as_percent_of_the_mean_size": 8.8, "mean_absolute_difference_in_changes_between_members_as_percent_of_their_mean_size": 31.0}, "HSE06 against r²SCAN+rVV10": {"on_each_member's_sign": {"agree": 3, "disagree": 0}, "on_each_pair's_order": {"agree": 3, "disagree": 0}, "mean_difference": 0.08, "mean_absolute_difference_as_percent_of_the_mean_size": 8.1, "mean_absolute_difference_in_changes_between_members_as_percent_of_their_mean_size": 22.9}, "LDA against r²SCAN+rVV10": {"on_each_member's_sign": {"agree": 2, "disagree": 0}, "on_each_pair's_order": {"agree": 1, "disagree": 0}, "mean_difference": -0.495, "mean_absolute_difference_as_percent_of_the_mean_size": 9.2, "mean_absolute_difference_in_changes_between_members_as_percent_of_their_mean_size": 0.2}}}, {"quantity": "the tetragonal phase's mean static permittivity", "methods_and_checks": ["DFT, for one domain at 0 K, from structures that the learned potential PET-MAD proposed. Each functional has its own relaxations. Against measurements, the static permittivity of stress-free cells in r²SCAN+rVV10 had errors of −31 to +145% (8 values) in HfO2 and its alloys and −11 to +27% (6 values) in ZrO2 and its alloys."], "members": [{"member": "Hf0.5Zr0.5O2", "note": "In every method the tetragonal cell has distorted with the cell's own period, and only 19 to 41% of the Hf and Zr that could have eight bonds keep them. That can halve its permittivity. The tetragonal phase's ions don't respond linearly to fields of ±1 MV/cm in r²SCAN+rVV10, so its linear values may hold only for much smaller ones.", "r²SCAN+rVV10": 42.4, "r²SCAN": 46.3, "PBEsol": 43.0, "LDA": 44.4}, {"member": "HfO2", "note": "No value in r²SCAN+rVV10. It distorted past our own limits for counting it as that phase."}, {"member": "ZrO2", "note": "In every method the tetragonal cell has distorted with the cell's own period, and only 22 to 31% of the Hf and Zr that could have eight bonds keep them. That can halve its permittivity. In r²SCAN+rVV10 the tetragonal cell would deform if it were wholly free, so its permittivity is only that of a held cell. The other methods weren't tested for that. The tetragonal phase's ions don't respond linearly to fields of ±1 MV/cm in r²SCAN+rVV10, so its linear values may hold only for much smaller ones."}]}, {"quantity": "the monoclinic phase's mean static permittivity", "methods_and_checks": ["DFT, for one domain at 0 K, from structures that the learned potential PET-MAD proposed. Each functional has its own relaxations. Against measurements, the static permittivity of stress-free cells in r²SCAN+rVV10 had errors of −31 to +145% (8 values) in HfO2 and its alloys and −11 to +27% (6 values) in ZrO2 and its alloys."], "members": [{"member": "Hf0.5Zr0.5O2", "r²SCAN+rVV10": 21.8, "r²SCAN": 22.6, "PBEsol": 23.0, "LDA": 21.7, "HSE06": 21.7}, {"member": "HfO2", "r²SCAN+rVV10": 20.2, "r²SCAN": 20.7, "PBEsol": 21.3, "LDA": 20.4, "HSE06": 19.9}, {"member": "ZrO2", "r²SCAN+rVV10": 23.4, "r²SCAN": 24.2, "PBEsol": 24.7, "LDA": 23.0, "HSE06": 23.4}], "agreement": {"margin": 0.2, "all methods": {"on_each_member's_sign": {"agree": 3, "disagree": 0}, "on_each_pair's_order": {"agree": 3, "disagree": 0}}, "r²SCAN against r²SCAN+rVV10": {"on_each_member's_sign": {"agree": 3, "disagree": 0}, "on_each_pair's_order": {"agree": 3, "disagree": 0}, "mean_difference": 0.7, "mean_absolute_difference_as_percent_of_the_mean_size": 3.2, "mean_absolute_difference_in_changes_between_members_as_percent_of_their_mean_size": 9.4}, "PBEsol against r²SCAN+rVV10": {"on_each_member's_sign": {"agree": 3, "disagree": 0}, "on_each_pair's_order": {"agree": 3, "disagree": 0}, "mean_difference": 1.2, "mean_absolute_difference_as_percent_of_the_mean_size": 5.5, "mean_absolute_difference_in_changes_between_members_as_percent_of_their_mean_size": 6.2}, "LDA against r²SCAN+rVV10": {"on_each_member's_sign": {"agree": 3, "disagree": 0}, "on_each_pair's_order": {"agree": 3, "disagree": 0}, "mean_difference": -0.1, "mean_absolute_difference_as_percent_of_the_mean_size": 1.1, "mean_absolute_difference_in_changes_between_members_as_percent_of_their_mean_size": 18.7}, "HSE06 against r²SCAN+rVV10": {"on_each_member's_sign": {"agree": 3, "disagree": 0}, "on_each_pair's_order": {"agree": 3, "disagree": 0}, "mean_difference": -0.133, "mean_absolute_difference_as_percent_of_the_mean_size": 0.6, "mean_absolute_difference_in_changes_between_members_as_percent_of_their_mean_size": 9.4}}}]}